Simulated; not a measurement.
{"formula": "MnCu3", "space_group": "I4/mmm", "property": "electric field gradients and quadrupole couplings", "method": {"name": "r²SCAN", "program": "dft", "known_error": "In our tests on 74 crystals, none a known magnet or with a U, 83 quadrupole couplings lay typically 10% from the measured ones, but small ones can be far off, and in four salts with nearly degenerate d orbitals Fe's Mössbauer splittings were mostly 1.6 to 3 times too large."}, "notes": ["The gradients are for atoms at rest. Vzz is the tensor's principal value of largest size. A coupling is the size of eQVzz/h, for the isotope's tabulated quadrupole moment Q (Stone, IAEA, INDC(NDS)-0833, 2021). A site's number counts its element's sites in the structure's order.", "The gradients are those of the magnetic state, whose order, uneven filling of the orbitals or slight distortion can give a site a gradient or an asymmetry that the structure's symmetry forbids. Where it makes a site's atoms differ, the largest is given. An NQR line leaves out the hyperfine field of that order, which would split it.", "The remaining notes are on the crystal's structure and ground state.", "r²SCAN can give a metal moments that are too large, or that the real one lacks, and can choose the wrong order."], "caution": "Some of these results are doubtful; see the notes after them.", "values": {"sites": {"Mn": {"Vzz_1e21_V_per_m2": 0.87, "asymmetry": 0.0, "isotope": "55Mn", "quadrupole_coupling_size_MHz": 6.95, "highest_NQR_line_MHz": 2.09}, "Cu1": {"Vzz_1e21_V_per_m2": -0.64, "asymmetry": 0.0, "Vzz_axis": "along c", "isotope": "63Cu", "quadrupole_coupling_size_MHz": 3.42, "highest_NQR_line_MHz": 1.71}, "Cu2": {"Vzz_1e21_V_per_m2": -1.27, "asymmetry": 0.0, "Vzz_axis": "along c", "isotope": "63Cu", "quadrupole_coupling_size_MHz": 6.78, "highest_NQR_line_MHz": 3.39}}}, "structure": {"cell": {"a": 3.641, "c": 7.394}, "sites": [["Mn", "2a", 0, 0, 0], ["Cu", "2b", 0, 0, 0.5], ["Cu", "4d", 0, 0.5, 0.25]], "relaxed_in": "r²SCAN", "starting_structure": "a calculated one from the Alexandria database"}, "ground_state": {"method": "r²SCAN", "program": "dft", "energy_above_hull_meV_per_atom": 12, "magnetic_order": "ferromagnetic"}, "notes_on_the_results": {"notes": ["At Cu1, a coarser mesh of k-points changes the gradient by 7%.", "By Löwdin's projections, Cu1's d orbitals hold 9.76 electrons, and dxy + dx²−y² − (dxz + dyz)/2 − dz² is −0.01, with z along the axis of Vzz; Cu2's d orbitals hold 9.76 electrons, and dxy + dx²−y² − (dxz + dyz)/2 − dz² is 0.00, with z along the axis of Vzz. These counts move charge from anions to cations, so they compare only between sites with like neighbours, and to about 0.03 electron. A positive imbalance makes Vzz more positive, but uneven p orbitals, which aren't counted, often outweigh it.", "At Mn, a coarser mesh of k-points may change the gradient by up to a quarter, or by 0.04 × 10²¹ V/m² where it is small."]}, "run_times": {"this_property": ["r²SCAN single point with electric field gradients, 2 runs (4 atoms, spin-polarised): 44 s (8,192 k-points) and 92 s (21,296 k-points) on 16 vCPUs (AMD EPYC).", "r²SCAN single point (4 atoms, 4,500 k-points, spin-polarised): 34 s on 4 vCPUs (AMD EPYC).", "Together these used 39 vCPU-minutes."]}}